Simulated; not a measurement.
{"formula": "La2Ti4O11", "space_group": "C2/c", "property": "large polarons", "method": {"name": "r²SCAN, by Fröhlich's model and Feynman's solution of it, from the band masses, the Born charges and the vibrations at Γ", "program": "dft", "known_error": "In our tests on six simple semiconductors and halides, the electrons' coupling lay within 20% of the value that follows from measurements in five (listed by Devreese, arXiv:cond-mat/0004497) and was half of it in CuCl (whose measured phonon we took from memory), and holes, edges of d or f bands and compounds of Pb, Bi or Po weren't tested."}, "notes": ["Masses are in electron masses, at the polar phonons' energy from each band edge, and α is the Fröhlich coupling. The model leaves out short-range forces, which can trap a carrier whatever its α.", "Here k is in the reciprocal vectors of the cell that is given.", "The remaining notes are on the crystal's structure and ground state.", "In a wide-gap oxide of Ti, V, Nb, Ta, Mo or W, the gap in r²SCAN is typically 0 to 15% below the measured edge of absorption, by our tests."], "caution": "Some of these results are doubtful; see the notes after them.", "structure": {"cell": {"a": 13.886, "b": 5.088, "c": 12.91, "beta": 109.36}, "sites": [["La", "8f", 0.1979, 0.0058, 0.0965], ["Ti", "8f", 0.0299, 0.4535, 0.9029], ["Ti", "8f", 0.1071, 0.0488, 0.3114], ["O", "4e", 0, 0.3391, 0.25], ["O", "8f", 0.0428, 0.1478, 0.6696], ["O", "8f", 0.0673, 0.3546, 0.0556], ["O", "8f", 0.1352, 0.2721, 0.438], ["O", "8f", 0.155, 0.2368, 0.9042], ["O", "8f", 0.2161, 0.1476, 0.2808]], "relaxed_in": "r²SCAN", "starting_structure": "a guess, made by putting other elements into another crystal's structure, and relaxing or resizing it with learned potentials"}, "values": {"electron_frohlich_coupling": 6.85, "electron_polaron_binding_meV": null, "electron_polaron_mass_m_e": null, "hole_frohlich_coupling": null, "hole_polaron_binding_meV": null, "hole_polaron_mass_m_e": null, "mean_longitudinal_polar_phonon_meV": 73}, "ground_state": {"method": "r²SCAN", "program": "dft", "energy_above_hull_meV_per_atom": 0, "magnetic_order": "none"}, "notes_on_the_results": {"notes": ["ε∞ is 4.89 and ε₀ is 26.9, and 1/ε∞ − 1/ε₀, as a mean over directions, is 0.167. The longitudinal polar modes that screen most lie between 35 and 101 meV.", "Electrons, at the zone-boundary point k = (1, 0, 0): the conductivity mass is 7.1, and α uses ⟨√m⟩² = 8.5. Summed over the polar modes, α is 6.85, and with a mean phonon of 73 meV the length √(ħ/2mω) is 2.5 Å. The polaron is bound by 573 meV, and its mass is 130. By direction and band, the masses run from about 4.7 to 15 or more, so one mass stands for them only roughly. The polaron's binding and mass count as no value, since so strongly coupled a carrier may well trap itself and hop, which a large polaron's model doesn't describe.", "Holes, at a point near k = (0.16, 0, 0.27): the conductivity mass is 3.9, and α uses ⟨√m⟩² = 5.8, over 2 bands. Summed over the polar modes, α is 5.64, and with a mean phonon of 73 meV the length √(ħ/2mω) is 3.0 Å. The polaron is bound by 454 meV, and its mass is 120. With the band's anisotropy, the coupling is taken to add to the polaron's mass as α = 7.97 would in a round band. The bands' mixing, which is left out, would make the polaron heavier. By direction and band, the masses run from about 1.6 to 23 or more, so one mass stands for them only roughly. The polaron's binding and mass are unsure, since so strongly coupled a carrier may well trap itself and hop, which a large polaron's model doesn't describe. None of these numbers for the holes counts as a value, since in r²SCAN another valley at a point near k = (1, 0.38, 0), or a flat stretch of the band, lies within 0.05 eV of their edge, and the model leaves that out."]}, "run_times": {"this_property": ["r²SCAN DFPT Γ-point phonons, permittivity and Born charges with their ground state (34 atoms, 30 k-points, further k-points of its own for the field's response): 2.5 min on 16 vCPUs (AMD EPYC).", "r²SCAN single point with band energies, 7 runs (34 atoms, 30 k-points): from 10 s (bands at 15 k-points) to 48 s (bands at 197 k-points) on 16 vCPUs (AMD EPYC), summing to 2.2 min.", "r²SCAN single point with band energies (34 atoms, 30 k-points, bands at 1 k-point): 20 s on 4 vCPUs (AMD EPYC).", "Together these used 77 vCPU-minutes."]}}